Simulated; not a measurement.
{"formula": "Zr6C3N2", "space_group": "C2/m", "property": "relaxed structure and formation energy", "method": {"name": "r²SCAN", "program": "dft", "known_error": "On alloys and other crystals with few anions or none in our tests, it missed measured formation enthalpies by 0.05 eV per atom and volumes by 1.5% on average. Its competing phases and elements may have used any of our builds. Put on one zero, their energies agreed within 0.13 meV per atom in nine of ten, but about one magnetic run in fifty ended in another state."}, "notes": ["A learned potential took the relaxation's first steps, and DFT finished it. No distortion of lower symmetry was looked for, except any that an order of spins or orbitals brings, so the crystal may be unstable against one.", "The hull is built from a list of measured and predicted phases of these elements, in the same method. Most of those were relaxed by a learned potential and then loosely by DFT, which in a few left the potential's cell as it was.", "In our tests the cohesive energies of 22 transition metals missed by 0.4 eV per atom on average, and a compound carries its elements' errors in proportion.", "The states at the Fermi level are averaged over about 0.1 eV.", "A label such as Zr1 counts that element's sites, in the structure's order.", "The formation energy is relative to ω-Zr (lower in r²SCAN than its usual form), graphite and N₂ molecules.", "Our list of phases has no other structure of this formula, so none was compared."], "structure": {"cell": {"a": 5.738, "b": 9.908, "c": 5.7, "beta": 109.64}, "sites": [["Zr", "4i", 0.2384, 0, 0.7628], ["Zr", "8j", 0.24, 0.1748, 0.2466], ["C", "2a", 0, 0, 0], ["C", "4g", 0, 0.3325, 0], ["N", "4h", 0, 0.167, 0.5]], "relaxed_in": "r²SCAN", "before_relaxation": {"source": "a guess, made by putting other elements into another crystal's structure, and relaxing or resizing it with learned potentials", "space_group": "C2/m", "cell": {"a": 5.735, "b": 9.92, "c": 5.717, "beta": 109.61}, "sites": [["Zr", "4i", 0.2382, 0, 0.762], ["Zr", "8j", 0.2402, 0.1745, 0.2452], ["C", "2a", 0, 0, 0], ["C", "4g", 0, 0.3333, 0], ["N", "4h", 0, 0.1665, 0.5]]}}, "values": {"formation_energy_eV_per_atom": -1.358, "energy_above_hull_meV_per_atom": 0, "cohesive_energy_eV_per_atom": 7.41, "band_gap_eV": 0.0, "states_at_fermi_level_per_eV_per_atom": 0.3, "unenhanced_sommerfeld_coefficient_mJ_per_K2_per_mol_of_atoms": 0.7, "density_g_per_cm3": 6.65, "volume_Å3_per_atom": 13.87, "magnetic_order": "none", "dimensions_of_bonding": 3, "is_polar": false, "nearest_neighbours_Å": {"Zr–C": 2.22, "Zr–N": 2.31}, "neighbours": {"Zr1": "3 C (1 at 2.22 and 2 at 2.34 Å), 2 N at 2.34 Å and 12 Zr at 3.23 to 3.47 Å", "Zr2": "3 C (1 at 2.24, 1 at 2.36 and 1 at 2.37 Å), 2 N at 2.31 Å and 12 Zr at 3.21 to 3.47 Å", "C1": "6 Zr (2 at 2.22 and 4 at 2.36 Å)", "C2": "6 Zr (2 at 2.24, 2 at 2.34 and 2 at 2.37 Å)", "N": "6 Zr (4 at 2.31 and 2 at 2.34 Å)"}, "lowest_mixture_of_other_formulas": [{"formula": "Zr2CN", "space_group": "I4_1/amd", "share_of_atoms": 0.545, "formation_energy_eV_per_atom": -1.534, "structure_is_from": "our own calculations"}, {"formula": "Zr6C3N", "space_group": "C2/m", "share_of_atoms": 0.455, "formation_energy_eV_per_atom": -1.103, "structure_is_from": "our own calculations"}], "energy_above_that_mixture_meV_per_atom": -20}, "notes_on_the_results": {"notes": ["Through its 3 C and 2 N, each Zr shares edges with 8 Zr, and corners with 9 Zr (Zr–N/C–Zr 94 to 180°).", "The relaxed crystal is itself among the listed phases, one built by analogy with a form of Zr₆C₃O₂.", "No lower state came from starting with parallel spins.", "Its electrons could fill whole bands, but these overlap the next by at least 1.69 eV."]}, "run_times": {"relaxation_and_ground_state": ["The learned potential PET-MAD, first guess at the structure, which DFT may not use (11 atoms): 10 s on 4 vCPUs (AMD EPYC).", "r²SCAN single point, 2 runs (11 atoms): 9 s (6×6×6 k-mesh, light settings) and 11 s (4×4×4 k-mesh, spin-polarised) on 4 vCPUs (AMD EPYC).", "r²SCAN single point, 3 runs (11 atoms): from 7 s (6×6×6 k-mesh, spin-polarised, light settings) to 13 s (576 k-points) on 16 vCPUs (AMD EPYC), summing to 28 s.", "r²SCAN relaxation, 2 runs (11 atoms): 9 s (294 k-points, 5 steps) and 14 s (576 k-points, 4 steps) on 16 vCPUs (AMD EPYC).", "r²SCAN single point with band energies (11 atoms, 288 k-points, bands at 454 k-points): 18 s on 16 vCPUs (AMD EPYC).", "Together these used 20 vCPU-minutes."]}}